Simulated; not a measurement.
{"formula": "ScInS2", "space_group": "R3m", "property": "Bader charges", "method": {"name": "r²SCAN, with Bader's analysis of the density", "program": "our DFT code", "known_error": "In our tests on over 100 crystals, our DFT code's and VASP's mean charges of an element differed by 0.01 e in the median, and by about 0.3 e at most, in perchlorates, where our DFT code's match a calculation with all the electrons."}, "notes": ["A Bader charge is not an oxidation state: in a salt it's usually smaller, and in an alloy it also counts how the atoms share the space.", "Our own script averages the atoms' charges, and gives any maximum of the density on a bond between two like atoms of a non-metal or metalloid to those atoms."], "caution": "The crystal's structure or ground state is in some doubt; see the notes after the results.", "structure": {"cell": {"a": 3.733, "c": 22.583}, "sites": [["Sc", "3a", 0, 0, 0], ["In", "3a", 0, 0, 0.1703], ["S", "3a", 0, 0, 0.396], ["S", "3a", 0, 0, 0.6016]], "relaxed_in": "r²SCAN", "starting_structure": "a calculated one from the Alexandria database"}, "values": {"mean_charges_e": {"Sc": 1.86, "In": 0.69, "S": -1.27}, "mean_basin_volumes_Å3": {"Sc": 10.1, "In": 26.2, "S": 27.3}}, "ground_state": {"method": "r²SCAN", "program": "our DFT code", "energy_above_hull_meV_per_atom": 57, "magnetic_order": "none"}, "notes_on_the_results": {"notes": ["The remaining notes are on the crystal's structure and ground state.", "Another structure of this formula, one built by analogy with a form of TlScS₂, in space group P6_3/mmc, lies 15 meV per atom below the crystal.", "At its size, the gap in r²SCAN is typically 20 to 40% too narrow, by our tests, and can be under half the real one."]}, "run_times": {"this_property": ["Our DFT code, r²SCAN single point with Bader charges (4 atoms, 400 k-points): 6 s on 4 vCPUs (Intel Xeon)."]}}